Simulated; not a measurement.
{"formula": "Ca2Zn5Sn", "space_group": "Cmcm", "property": "Mössbauer parameters", "of": {"nucleus": "119Sn"}, "method": {"name": "r²SCAN", "program": "dft", "known_error": "In our tests its isomer shifts missed 27 measured ones by 0.12 mm/s on average, and its splittings were typically a quarter off, and too large for tin(II)."}, "notes": ["The parameters are for atoms at rest. Velocities are for the γ ray of 23.87 keV. The splitting has the sign of eQVzz, for the excited level's tabulated quadrupole moment Q of −132 mb (Stone, IAEA, INDC(NDS)-0833, 2021).", "The isomer shift is against CaSnO₃ or SnO₂, from the density at the nucleus by a straight line that is fitted to the measured shifts of 27 sites. How well it ranks similar crystals hasn't been tested.", "Spin–orbit coupling is left out, which can move the gradients at and beside Sn. In our tests it moved some heavy elements' by next to nothing, and Bi's in Bi₂Se₃ by over half."], "values": {"sites": {"Sn": {"isomer_shift_mm_per_s": 1.91, "quadrupole_splitting_mm_per_s": 0.62, "Vzz_1e21_V_per_m2": -7.46, "asymmetry": 0.05, "Vzz_axis": "along a"}}}, "structure": {"cell": {"a": 4.428, "b": 16.179, "c": 9.122}, "sites": [["Ca", "4a", 0, 0, 0], ["Ca", "4c", 0, 0.2011, 0.25], ["Zn", "4c", 0, 0.3916, 0.25], ["Zn", "8f", 0, 0.1858, 0.6116], ["Zn", "8f", 0, 0.3429, 0.5133], ["Sn", "4c", 0, 0.5567, 0.25]], "relaxed_in": "r²SCAN", "starting_structure": "a calculated one, made by putting other elements into a structure from the Materials Project or the Crystallography Open Database and relaxing it with the learned potential PET-OMat"}, "ground_state": {"method": "r²SCAN", "program": "dft", "energy_above_hull_meV_per_atom": 41, "magnetic_order": "none"}, "notes_on_the_results": {"notes": ["By Löwdin's projections, Sn's valence shell holds 1.55 s and 3.73 p electrons, of which the p orbital along the axis of Vzz holds 1.27 electrons, and the two across it 1.23 each on average. These counts move charge from anions to cations, so they compare only between sites with like neighbours, and to about 0.03 electron. In our tests an imbalance of under 0.2 electron followed the gradient poorly. In a few test crystals an s electron was worth about +3.6 mm/s of shift, and a p electron −0.4."]}, "run_times": {"this_property": ["r²SCAN single point with electric field gradients, 2 runs (16 atoms): 17 s (270 k-points) and 25 s (600 k-points) on 16 vCPUs (AMD EPYC).", "r²SCAN single point (16 atoms, 270 k-points): 28 s on 16 vCPUs (AMD EPYC).", "Together these used 19 vCPU-minutes."]}}